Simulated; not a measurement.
{"formula": "C8H6AgF6N4P", "space_group": "Fdd2", "property": "Bader charges", "method": {"name": "r²SCAN+rVV10, with Bader's analysis of the density", "program": "our DFT code", "known_error": "In our tests on over 100 crystals, our DFT code's and VASP's mean charges of an element differed by 0.01 e in the median, and by about 0.3 e at most, in perchlorates, where our DFT code's match a calculation with all the electrons."}, "notes": ["Sites are numbered by element in the order of the structure's list, and are given only where an element's atoms differ by 0.05 e or more.", "A Bader charge is not an oxidation state: in a salt it's usually smaller, and in an alloy it also counts how the atoms share the space.", "Our own script averages the atoms' charges, and gives any maximum of the density on a bond between two like atoms of a non-metal or metalloid to those atoms.", "The remaining notes are on the crystal's structure and ground state.", "r²SCAN+rVV10 puts Cu's and Ag's filled d levels too high, so such a compound's gap is typically 0.6 to 1.1 eV too narrow, and can close."], "values": {"mean_charges_e": {"Ag": 0.66, "C": 0.59, "P": 3.99, "N": -1.3, "H": 0.14, "F": -0.83}, "charges_of_unlike_sites_e": {"C1": 0.59, "C2": 0.03, "C3": 1.18, "C4": 0.55}, "mean_basin_volumes_Å3": {"Ag": 22.9, "C": 8.9, "P": 2.2, "N": 14.2, "H": 5.4, "F": 14.9}}, "structure": {"cell": {"a": 9.018, "b": 17.513, "c": 14.215}, "sites": [["Ag", "8a", 0, 0, 0.0133], ["C", "16b", 0.0526, 0.2349, 0.629], ["C", "16b", 0.0715, 0.0198, 0.3419], ["C", "16b", 0.0815, 0.1568, 0.1047], ["C", "16b", 0.0864, 0.0955, 0.3143], ["P", "8a", 0, 0, 0.6215], ["N", "16b", 0.0331, 0.3819, 0.5693], ["N", "16b", 0.0758, 0.2281, 0.1366], ["H", "16b", -0.0076, 0.1281, 0.2887], ["H", "16b", 0.0567, 0.1773, 0.6563], ["H", "16b", 0.0633, 0.3771, 0.3593], ["F", "16b", 0.0164, 0.0646, 0.7016], ["F", "16b", 0.0154, 0.065, 0.5409], ["F", "16b", 0.0714, 0.2385, 0.8709]], "relaxed_in": "r²SCAN+rVV10", "starting_structure": "a measured one from the Crystallography Open Database"}, "ground_state": {"method": "r²SCAN+rVV10", "program": "our DFT code", "energy_above_hull_meV_per_atom": 208, "magnetic_order": "none"}, "notes_on_the_results": {"notes": ["The basins leave out 2% of the cell, where the density is under 0.001 electrons per bohr³.", "The remaining notes are on the crystal's structure and ground state.", "Its volume ends 8% smaller and its cell's c ends 8% shorter than in the measured structure from which it began."]}, "run_times": {"this_property": ["Our DFT code, r²SCAN+rVV10 single point with Bader charges (52 atoms, 72 k-points): 56 s on 16 vCPUs (AMD EPYC)."]}}